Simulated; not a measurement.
{"formula": "Co2SiO4", "space_group": "Fd-3m", "property": "electronic permittivity and Born charges", "method": {"name": "HSE06 perturbation theory, with the ions held, on the structure from r²SCAN+U (U = 2.3 eV on Co), in its magnetic order and averaged over that order's domains", "program": "dft", "known_error": "In our tests of HSE06 on 15 magnetic insulators, beside four in which it gave no value or didn't finish, the electronic permittivity was typically 6% from the measured one, and no crystal's mean error was much over 10%, except in two compounds of Eu, whose values were 20 and 51% too high."}, "notes": ["The indices and the reflectance, at normal incidence, hold well below the gap and above the vibrations, and the polarisability is by Clausius and Mossotti's relation.", "Tensors have x along a and y in the plane of a and b, and a Born tensor is that of the atom at its site's listed position, with a row for each direction of the field.", "The structure's stability wasn't tested in HSE06.", "The remaining notes are on the crystal's structure and ground state.", "In our tests on oxides, the gap in r²SCAN with a U missed measured ones by 0.5 eV on average, and was about as often too wide as too narrow.", "r²SCAN+U can choose the wrong magnetic order, or give one to a crystal that really has none."], "caution": "The crystal's structure or ground state is in some doubt; see the notes after the results.", "values": {"electronic_permittivity": 3.79, "refractive_index": 1.95, "principal_refractive_indices": [1.947, 1.947, 1.947], "birefringence": 0.0, "reflectance_below_the_gap": 0.103, "electronic_polarisability_Å3_per_formula_unit": 7.79, "electronic_permittivity_tensor": [[3.79, 0, 0], [0, 3.79, 0], [0, 0, 3.79]], "born_charges_e": [{"site": "Co", "mean": 2.23, "tensor": [[2.23, -0.12, -0.12], [-0.12, 2.23, -0.12], [-0.12, -0.12, 2.23]]}, {"site": "Si", "mean": 3.63}, {"site": "O", "mean": -2.02, "tensor": [[-2.02, -0.36, -0.36], [-0.36, -2.02, -0.36], [-0.36, -0.36, -2.02]]}]}, "measured": ["Measured on Co2SiO4 (beta (modified spinel), Imma): refractive index 1.91 (at 589 nm, least principal value)."], "structure": {"origin_choice": 2, "cell": {"a": 8.152}, "sites": [["Co", "16c", 0, 0, 0], ["Si", "8b", 0.375, 0.375, 0.375], ["O", "32e", 0.2578, 0.2578, 0.2578]], "relaxed_in": "r²SCAN+U (U = 2.3 eV on Co)", "starting_structure": "a calculated one from the Materials Project"}, "ground_state": {"method": "r²SCAN+U", "program": "dft", "energy_above_hull_meV_per_atom": 25, "magnetic_order": "ferromagnetic", "kind_of_order_is_decided_in_this_method": false}, "notes_on_the_results": {"notes": ["The remaining notes are on the crystal's structure and ground state.", "The crystal lies 25 meV per atom above another structure of this formula, one from the Materials Project in space group Pnma.", "The magnetic order is undecided, since the lowest states are too close to rank with confidence.", "The gap depends on the order: in r²SCAN+U and on the same k-points, another state, with opposed spins and no net moment, has a gap that is 0.07 eV wider."]}, "run_times": {"this_property": ["HSE06 single point (14 atoms, 3×3×3 k-mesh, spin-polarised): 3.6 min on 16 vCPUs (AMD EPYC).", "HSE06 DFPT permittivity and Born charges with their ground state (14 atoms, 3×3×3 k-mesh, further k-points of its own for the field's response, spin-polarised): 3.8 min on 16 vCPUs (AMD EPYC).", "Together these used 2.0 vCPU-hours."]}}